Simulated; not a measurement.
{"property": "XPS core-level shifts at a defect", "host": "rutile SnO₂", "formula": "SnO2", "space_group": "P4_2/mnm", "defect": "N on a site of O next to an interstitial H", "symbol": "N_O–H_i(0)", "charge": 0, "series": ["Core-level shifts of N in rutile SnO₂", "Core-level shifts of the host's atoms around a guest on a site of O next to an interstitial H in rutile SnO₂"], "method": "Every value is calculated by DFT, and not measured, in the plane-wave PAW program VASP 6.6.1. The cell has 120 sites, on a lattice from r²SCAN in our DFT code, with one mean-value k-point, a cutoff of 410 eV and the PAW files H, N, O and Sn_d. The start is the lowest state of this charge in an earlier search of many sites, shapes and spins, in r²SCAN and HSE06. Its relaxation is in the meta-GGA r²SCAN, as a closed shell. That state's bonds, charges and core levels are used to choose at most three atoms, within 5.5 Å of the defect. On that structure, r²SCAN, the screened hybrid HSE06 and the GGA PBEsol give each one's binding energy as the difference of two total energies (ΔSCF), without and with a whole core hole. Its electron leaves the cell, the valence electrons relax, and the atoms and the other core electrons are held. The hole has no spin, and there is no spin–orbit coupling. Such an energy holds a constant of the PAW file, so only its shift is given, from a reference in the same supercell. Our own code aligns each cell with the perfect one by its far atoms' core levels, and takes out the potential of a charged defect's images, as Kumagai and Oba's point charges (Phys. Rev. B 89, 195205) in the crystal's calculated static permittivity. Bader charges are from critic2, with the smooth valence density summed in the whole density's basins, so they can differ from all-electron ones. The warm-ups start from neutral atoms' density, which in a charged cell draws a harmless warning from VASP's mixer (BRMIX).", "definitions": "A positive shift is to a higher binding energy. It's that between two peaks of one sample, with one Fermi level, in the limit of few defects. A defect that moves the Fermi level also moves all the peaks together, which isn't counted. A charged defect's own potential is counted, with no screening by free carriers or by a nearby defect of the other sign. The initial-state part is from the Kohn–Sham core level in the ground state, and the screening part is the rest, which is negative where the electrons screen the hole better than at the reference. The final state is the one that an SCF with a closed shell reached, and there are no satellites, widths or intensities. Few atoms lie beside a dilute defect, so a shift doesn't show that its peak could be seen. A small v is a vacancy.", "lab_check": "This method missed its lab check, whose mark was a mean miss of 25%. On 36 shifts of a host's atom with one or two known bonds changed, r²SCAN's mean miss was 0.63 eV, or 56% of the measured shifts' mean size (59% in HSE06 and 52% in PBEsol). Of the 34 that were measured at 0.3 eV or more, it gave 33 the right sign and 1 almost no shift, but it gave the smaller shift of Si–H in silicon the wrong sign. All are lines of O, C, Si, Ge or As, so no metal's line was checked, and none was measured at a lone defect in a bulk crystal. They are of the same bond at a surface, at an interface or in a film, where its strain, screening and charge differ. Our shift was too large in 13 of the 14 where our defect was charged (mostly O–H), and too small in 15 of the 22 where it was neutral. On 6 shifts between two forms of a guest, mostly in heavily doped or implanted samples, r²SCAN's mean miss was 2.55 eV (89%), with every sign right. Most of that miss is from two shifts in SiO₂ between forms of opposite charge, which it made about 2.5 times too large.", "known_error": "In our tests in r²SCAN, a cell about twice as large moved 35 shifts at 16 charged defects by a mean 0.02 eV (1.5% of their mean size) and at most 0.08, and 12 shifts at 6 neutral ones by a mean 0.04 eV (6%) and at most 0.15, at a deep defect in silicon. A cutoff of 600 eV with harder PAW files for the light elements moved 20 shifts by a mean 0.01 eV (0.7%). Like atoms' core levels in the perfect cells differ by up to 0.04 eV, and mostly by under 0.01, so a shift of under 0.1 eV means little. Searching 61 defects again, with three times the random moves, found a lower state at 7 of their 183 stable charges (4%).", "notes": ["H has no core level."], "lines": [{"line": "N 1s", "atom": "N2", "which": "the defect's own N", "neighbours_in_r²SCAN": "1 H at 1.03 Å, 3 Sn at 2.10 to 2.12 Å and 1 O at 2.69 Å", "Bader_charge_in_r²SCAN_e": -1.48, "against": "the line of N_O(-1) in the same crystal", "shift_eV": {"r²SCAN": 2.25, "HSE06": 2.24, "PBEsol": 2.04}, "agreement_between_methods": "The three methods agree on the sign. They span 0.21 eV, or 10% of their mean size.", "parts_in_r²SCAN_eV": {"initial_state": 1.87, "screening": 0.38}, "alignment_and_images_included_in_r²SCAN_eV": 0.33, "reference_sites_in_r²SCAN": [{"neighbours": "3 Sn at 2.00 to 2.01 Å", "Bader_charge_e": -1.56}]}, {"line": "Sn 3d", "atom": "Sn4", "which": "the Sn whose bonds the defect changes most, or one of several such, which is on or near a site of its own, 2.1 Å from the nearest part of the defect", "neighbours_in_r²SCAN": "5 O at 2.06 to 2.08 Å and 1 N at 2.12 Å", "Bader_charge_in_r²SCAN_e": 2.52, "against": "the line of Sn in the perfect crystal", "shift_eV": {"r²SCAN": -0.14, "HSE06": -0.15, "PBEsol": -0.13}, "agreement_between_methods": "The three methods agree on the sign. They span 0.02 eV, or 14% of their mean size.", "parts_in_r²SCAN_eV": {"initial_state": -0.08, "screening": -0.06}, "alignment_and_images_included_in_r²SCAN_eV": 0.02, "reference_sites_in_r²SCAN": [{"neighbours": "6 O at 2.06 to 2.07 Å", "Bader_charge_e": 2.58}]}, {"line": "O 1s", "atom": "O12", "which": "of the O at and around the defect, the one with the largest initial-state shift, which is on or near a site of its own, 2.7 Å from the nearest part of the defect", "neighbours_in_r²SCAN": "3 Sn at 2.04 to 2.08 Å", "Bader_charge_in_r²SCAN_e": -1.29, "against": "the line of O in the perfect crystal", "shift_eV": {"r²SCAN": -0.16, "HSE06": -0.16, "PBEsol": -0.15}, "agreement_between_methods": "The three methods agree on the sign. They span 0.01 eV, or 6% of their mean size.", "parts_in_r²SCAN_eV": {"initial_state": -0.13, "screening": -0.03}, "alignment_and_images_included_in_r²SCAN_eV": 0.02, "reference_sites_in_r²SCAN": [{"neighbours": "3 Sn at 2.06 to 2.07 Å", "Bader_charge_e": -1.29}]}], "structure_in_r²SCAN": {"shape": "One H lies between the sites, with 1 N at 1.03 Å, 5 O at 2.17 to 2.56 Å and 3 Sn at 2.37 to 2.48 Å. One N lies on a 3-fold site of O, with 1 H at 1.03 Å, 3 Sn at 2.10 to 2.12 Å and 1 O at 2.69 Å. Those two atoms are 1.03 Å apart.", "largest_force_eV_per_Å": 0.02, "triplet_above_the_closed_shell_at_this_structure_and_k_point_eV": 2.67, "nearest_and_most_shifted_atoms": {"columns": "atom, x, y and z (Å from the defect's middle), Bader charge (e), and initial-state shift (eV; N 1s, O 1s and Sn 3d) from its own site in the perfect crystal, or for one of the defect's own atoms from its reference", "rows": ["H1 -0.333 0.391 0.000 +0.43 –", "N2 0.333 -0.391 0.000 -1.48 +1.87", "Sn3 1.980 0.909 0.000 +2.52 -0.08", "Sn4 -0.488 -1.493 -1.608 +2.52 -0.08", "Sn5 -0.488 -1.494 1.608 +2.52 -0.08", "O6 -1.373 2.295 0.000 -1.29 +0.12", "O7 -1.981 -0.040 1.599 -1.29 -0.07", "O8 -1.981 -0.040 -1.599 -1.29 -0.07", "O9 1.019 1.861 1.605 -1.29 -0.10", "O10 1.019 1.861 -1.605 -1.29 -0.10", "Sn11 -2.917 0.903 0.000 +2.56 +0.05", "O12 -1.408 -2.440 0.000 -1.29 -0.13", "O13 2.856 -0.019 -1.618 -1.29 -0.01", "O14 2.856 -0.019 1.618 -1.29 -0.01", "O15 0.989 -2.927 -1.593 -1.29 +0.00", "O16 0.989 -2.928 1.593 -1.29 +0.00"]}, "references": {"N_O(-1)": "One N lies on a 3-fold site of O, with 3 Sn at 2.00 to 2.01 Å."}, "primitive_cell_Å": ["0.0000 0.0000 3.2007", "4.7596 0.0000 0.0000", "0.0000 4.7596 0.0000"], "supercell_matrix": [[-2, 2, -1], [2, -1, -2], [-2, -2, 1]], "nearest_image_Å": 12.4}, "run_times": ["r²SCAN relaxation in VASP, with core levels and a triplet's single point, 2 runs (120 to 121 atoms): 408 to 586 s each on 16 vCPUs (AMD EPYC, Intel Xeon).", "r²SCAN relaxation of the perfect cell in VASP, with core levels (120 atoms): 275 s on 16 vCPUs (AMD EPYC).", "r²SCAN single point in VASP, and its Bader charges in critic2, 3 runs (120 to 121 atoms): 168 to 197 s each on 16 vCPUs (AMD EPYC).", "r²SCAN single points without a core hole and with each, in VASP, from a semilocal warm-up, 4 runs (120 to 121 atoms): 376 to 602 s each on 16 vCPUs (AMD EPYC, Intel Xeon).", "HSE06 single point without a core hole, in VASP, from a semilocal warm-up, 3 runs (120 to 121 atoms): 693 to 1,169 s each on 16 vCPUs (AMD EPYC).", "HSE06 single point with a core hole, in VASP, from a semilocal warm-up, 6 runs (120 to 121 atoms): 637 to 1,626 s each on 16 vCPUs (AMD EPYC, Intel Xeon).", "PBEsol single points without a core hole and with each, in VASP, from a semilocal warm-up, 4 runs (120 to 121 atoms): 220 to 413 s each on 16 vCPUs (AMD EPYC, Intel Xeon).", "PBEsol single point without a core hole, in VASP, from a semilocal warm-up (120 atoms): 95 s on 16 vCPUs (Intel Xeon)."]}